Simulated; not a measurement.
{"formula": "Ca2VO4", "space_group": "Pbam", "property": "magnetic ground state among collinear orders", "method": {"name": "r²SCAN+U (U = 1 eV on V)", "program": "dft", "known_error": "On oxides and halides with a U in our tests, it told rightly whether a magnet has a net moment or is an antiferromagnet in 158 of 184, missed measured ordered moments by 0.3 μB on average, and gave an order to 10 of 11 that really have none."}, "notes": ["The moments are spins alone, and a site's is that within a sphere whose radius is about 0.4 of its atom's shortest bond.", "A label such as O2 counts that element's sites, in the structure's order.", "A U can give moments to a compound with one d electron that really has none, as it does the metal SrVO₃, and VO₂, whose ions really pair."], "caution": "Some of these results are doubtful; see the notes after them.", "values": {"magnetic_order": "ferromagnetic", "kind_of_order_is_decided_in_this_method": false, "net_moment_μB_per_formula_unit": 1.0, "magnetisation_T": 0.14, "site_moments_μB": {"V": 0.8, "O2": -0.04}, "list_of_orders": [{"order": "spins opposed in none of the V–V pairs at 3.19 Å, all at 5.41 Å and none at 5.66 Å", "energy_meV_per_magnetic_atom": 0.0}, {"order": "parallel spins", "energy_meV_per_magnetic_atom": 0}, {"order": "spins opposed in none of the V–V pairs at 3.19 Å, half at 5.41 Å and none at 5.66 Å", "energy_meV_per_magnetic_atom": 0.0}, {"order": "spins opposed in none of the V–V pairs at 3.19 Å, half at 5.41 Å and all at 5.66 Å", "energy_meV_per_magnetic_atom": 0.0}, {"order": "spins opposed in all of the V–V pairs at 3.19 Å, half at 5.41 Å and all at 5.66 Å", "energy_meV_per_magnetic_atom": 14.2}]}, "structure": {"cell": {"a": 5.656, "b": 9.23, "c": 3.188}, "sites": [["Ca", "4g", 0.0807, 0.3203, 0], ["V", "2b", 0, 0, 0.5], ["O", "4g", 0.2173, 0.0499, 0], ["O", "4h", 0.1223, 0.8149, 0.5]], "relaxed_in": "r²SCAN+U (U = 1 eV on V)", "starting_structure": "a calculated one from the Open Quantum Materials Database"}, "ground_state": {"method": "r²SCAN+U", "program": "dft", "energy_above_hull_meV_per_atom": 22}, "notes_on_the_results": {"notes": ["By their coarse meshes of k-points, the list's energies can be several meV off.", "Another structure of this formula, one built by analogy with a form of Ca₂MnO₄, in space group I4_1/acd, lies 12 meV per atom below the crystal.", "The magnetic order is undecided, since the lowest states are too close to rank with confidence. One of them has opposed spins and no net moment, and the values are for another.", "This is the lowest state found from ten collinear starts. The list's distances and energies, per V, are from rougher runs with fewer k-points, on the structure relaxed from parallel spins. With the full k-points, and relaxed only where that promised a gain, the best other state lies within 0.1 meV per V of it. In the rougher runs, an opposed order at 0.0 meV per V has a gap in r²SCAN+U that is 0.07 eV wider than parallel spins'. The list leaves out further states, from +5.6 up.", "The electrons with a U may settle in several states, and this is the lowest that a search found in this cell."]}}